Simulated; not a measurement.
{"formula": "SnNb(PO4)3", "space_group": "R3c", "property": "lattice thermal conductivity", "of": {"temperature_K": 300}, "method": {"name": "harmonic phonons by finite displacements in r²SCAN", "program": "Our DFT code for the forces and phonopy 4.13 for the interpolation, with our own scripts for the force constants and sums", "known_error": "In our tests of r²SCAN, 11 of 136 crystals with a measured structure had an imaginary mode, and in 7 crystals whose lowest mode was at 20i to 73i cm⁻¹, VASP's lay within 9 cm⁻¹ of it."}, "notes": ["The values leave out spin–orbit coupling.", "The remaining notes are on the crystal's structure and ground state.", "In a wide-gap oxide of Ti, V, Nb, Ta, Mo or W, the gap in r²SCAN is typically 0 to 15% below the measured edge of absorption, by our tests."], "caution": "Some of these results are doubtful; see the notes after them.", "values": {"conductivity_W_per_m_K": null}, "structure": {"cell": {"a": 8.679, "c": 22.461}, "sites": [["Sn", "6a", 0, 0, -0.0006], ["Nb", "6a", 0, 0, 0.2125], ["P", "18b", 0.0028, 0.2862, 0.1044], ["O", "18b", 0.0368, 0.2013, 0.7609], ["O", "18b", 0.0392, 0.209, 0.0493], ["O", "18b", 0.1575, 0.4716, 0.1132], ["O", "18b", 0.1666, 0.4689, 0.8259]], "relaxed_in": "r²SCAN", "starting_structure": "a calculated one from the Materials Project"}, "ground_state": {"method": "r²SCAN", "program": "our DFT code", "energy_above_hull_meV_per_atom": 0, "magnetic_order": "none"}, "notes_on_the_results": {"notes": ["No conductivity was calculated, since the Boltzmann equation needs every phonon to be real.", "There are imaginary modes at 2 of the 4 wavevectors that were calculated. The lowest calculated mode is 47i cm⁻¹ at Γ. It has 97% of its kinetic energy on O, and moves the atoms mostly perpendicular to c. O moves furthest. So the crystal would distort at 0 K, unless zero-point motion prevents it. Heat can make such a structure stable, which harmonic phonons can't show."]}, "run_times": {"this_property": ["Our DFT code, r²SCAN single point (34 atoms, 32 k-points): 29 s on 4 vCPUs (AMD EPYC).", "Our DFT code, r²SCAN single point, 153 runs: from 9 s (34 atoms, 32 k-points) to 40 s (68 atoms, 16 k-points) on 16 vCPUs (AMD EPYC), summing to 60 min.", "Our DFT code, r²SCAN DFPT permittivity and Born charges with their ground state (34 atoms, 25 k-points, further k-points of its own for the field's response): 19 s on 16 vCPUs (AMD EPYC).", "phonopy, phonon spectrum and thermal properties from given force constants (34 atoms): 11 s on 4 vCPUs (AMD EPYC).", "phonopy, phonon density of states from given force constants (34 atoms): 5 s on 4 vCPUs (AMD EPYC).", "Together these used 16 vCPU-hours."]}}